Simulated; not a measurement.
{"formula": "ZnS", "space_group": "P3m1", "property": "relaxed structure and formation energy", "method": {"name": "r²SCAN", "program": "dft", "known_error": "On compounds other than oxides and halides in our tests, it missed measured formation enthalpies by 0.06 eV per atom and volumes by 1.6% on average. Its competing phases and elements may have used any of our builds. Put on one zero, their energies agreed within 0.13 meV per atom in nine of ten, but about one magnetic run in fifty ended in another state."}, "notes": ["A learned potential took the relaxation's first steps, and DFT finished it. No distortion of lower symmetry was looked for, except any that an order of spins or orbitals brings, so the crystal may be unstable against one.", "The hull is built from a list of measured and predicted phases of these elements, in the same method. Most of those were relaxed by a learned potential and then loosely by DFT, which in a few left the potential's cell as it was.", "A label such as Zn1 counts that element's sites, in the structure's order.", "The formation energy is relative to hcp Zn and orthorhombic S₈.", "The gap in r²SCAN is typically 20 to 30% too narrow, by our tests."], "values": {"formation_energy_eV_per_atom": -0.981, "energy_above_hull_meV_per_atom": 0, "cohesive_energy_eV_per_atom": 3.19, "band_gap_eV": 2.72, "gap_is_direct": true, "least_direct_gap_eV": 2.72, "density_g_per_cm3": 4.13, "volume_Å3_per_atom": 19.57, "magnetic_order": "none", "dimensions_of_bonding": 3, "is_polar": true, "nearest_neighbours_Å": {"Zn–S": 2.33}, "neighbours": {"Zn1, Zn2, Zn3, Zn4, Zn5, Zn6, Zn7, Zn8, Zn9, Zn10, Zn11, Zn12, Zn13 and Zn14": "4 S at 2.33 to 2.34 Å [ZnS₄ tetrahedron]", "S1, S2, S3, S4, S5, S6, S7, S8, S9, S10, S11, S12, S13 and S14": "4 Zn at 2.33 to 2.34 Å"}, "shortest_distances_of_other_pairs_Å": {"Zn–Zn": 3.81}, "lowest_mixture_of_other_formulas": [{"formula": "ZnS2", "space_group": "Pa-3", "share_of_atoms": 0.75, "formation_energy_eV_per_atom": -0.51, "structure_is_from": "the Materials Project"}, {"formula": "Zn", "share_of_atoms": 0.25}], "energy_above_that_mixture_meV_per_atom": -599}, "measured": ["Measured on ZnS (phase not stated): band gap 3.6 eV (bulk).", "Measured on ZnS (sphalerite, F-43m): band gap 3.6 eV.", "Measured on ZnS (phase not stated): band gap 3.7 eV (bulk).", "Measured on ZnS (zinc blende, F-43m): band gap 3.68 eV (direct, bulk).", "Measured on ZnS (β, F-43m): band gap 3.54 eV (300 K).", "Measured on ZnS (phase not stated): cohesive energy 145 kcal/mol, or 3.14 eV per atom (thermochemical cycle).", "Measured on ZnS (phase not stated): cohesive energy 615.51 kJ/mol (enthalpy of atomisation at 298.15 K).", "Measured on ZnS (phase not stated): cohesive energy 3.16 eV per atom.", "Measured on ZnS (wurtzite, P63mc): density 4.09 g/cm³ (natural mineral).", "Measured on ZnS (phase not stated): density 4.08 g/cm³ (CVD material).", "Measured on ZnS (wurtzite, P63mc): density 4.11 g/cm³ (300 K).", "Measured on ZnS (phase not stated): formation enthalpy -205.98 kJ/mol (298.15 K).", "Measured on ZnS (phase not stated): formation enthalpy -206 kJ/mol, or -1.068 eV/atom (298 K).", "Measured on ZnS (zinc blende, F-43m): formation enthalpy -203 kJ/mol (298 K).", "Measured on ZnS (16-layer polytype, P63mc): volume 19.78 Å³/atom (diffraction).", "Measured on ZnS (4-layer polytype, P63mc): volume 19.81 Å³/atom (diffraction).", "Measured on ZnS (P63mc): volume 19.81 Å³/atom (diffraction)."], "structure": {"cell": {"a": 3.81, "c": 43.599}, "sites": [["Zn", "1a", 0, 0, 0], ["Zn", "1a", 0, 0, 0.1429], ["Zn", "1a", 0, 0, 0.2859], ["Zn", "1a", 0, 0, 0.5001], ["Zn", "1a", 0, 0, 0.7143], ["Zn", "1b", "1/3", "2/3", 0.2144], ["Zn", "1b", "1/3", "2/3", 0.4286], ["Zn", "1b", "1/3", "2/3", 0.5716], ["Zn", "1b", "1/3", "2/3", 0.7857], ["Zn", "1b", "1/3", "2/3", 0.9287], ["Zn", "1c", "2/3", "1/3", 0.0715], ["Zn", "1c", "2/3", "1/3", 0.3573], ["Zn", "1c", "2/3", "1/3", 0.643], ["Zn", "1c", "2/3", "1/3", 0.8572], ["S", "1a", 0, 0, 0.0894], ["S", "1a", 0, 0, 0.2324], ["S", "1a", 0, 0, 0.4465], ["S", "1a", 0, 0, 0.6608], ["S", "1a", 0, 0, 0.9465], ["S", "1b", "1/3", "2/3", 0.1608], ["S", "1b", "1/3", "2/3", 0.3751], ["S", "1b", "1/3", "2/3", 0.5181], ["S", "1b", "1/3", "2/3", 0.7322], ["S", "1b", "1/3", "2/3", 0.8751], ["S", "1c", "2/3", "1/3", 0.0179], ["S", "1c", "2/3", "1/3", 0.3037], ["S", "1c", "2/3", "1/3", 0.5894], ["S", "1c", "2/3", "1/3", 0.8036]], "relaxed_in": "r²SCAN", "before_relaxation": {"source": "a calculated one from the Materials Project", "space_group": "P3m1", "cell": {"a": 3.808, "c": 43.625}, "sites": [["Zn", "1a", 0, 0, 0], ["Zn", "1a", 0, 0, 0.1428], ["Zn", "1a", 0, 0, 0.2858], ["Zn", "1a", 0, 0, 0.5], ["Zn", "1a", 0, 0, 0.7143], ["Zn", "1b", "1/3", "2/3", 0.2143], ["Zn", "1b", "1/3", "2/3", 0.4285], ["Zn", "1b", "1/3", "2/3", 0.5715], ["Zn", "1b", "1/3", "2/3", 0.7857], ["Zn", "1b", "1/3", "2/3", 0.9286], ["Zn", "1c", "2/3", "1/3", 0.0715], ["Zn", "1c", "2/3", "1/3", 0.3572], ["Zn", "1c", "2/3", "1/3", 0.6429], ["Zn", "1c", "2/3", "1/3", 0.8572], ["S", "1a", 0, 0, 0.0894], ["S", "1a", 0, 0, 0.2323], ["S", "1a", 0, 0, 0.4465], ["S", "1a", 0, 0, 0.6608], ["S", "1a", 0, 0, 0.9465], ["S", "1b", "1/3", "2/3", 0.1607], ["S", "1b", "1/3", "2/3", 0.3751], ["S", "1b", "1/3", "2/3", 0.518], ["S", "1b", "1/3", "2/3", 0.7322], ["S", "1b", "1/3", "2/3", 0.8751], ["S", "1c", "2/3", "1/3", 0.0179], ["S", "1c", "2/3", "1/3", 0.3037], ["S", "1c", "2/3", "1/3", 0.5894], ["S", "1c", "2/3", "1/3", 0.8036]]}}, "notes_on_the_results": {"notes": ["Through its 4 S, each Zn shares corners with 12 Zn (Zn–S–Zn 109 to 110°).", "Another structure of this formula, a measured one (COD 9000107) in space group F-43m, lies 1 meV per atom below the crystal, which counts as a tie, and has nearly the same volume.", "No moments survive from a start with parallel spins.", "The band gap is direct, at Γ."]}, "run_times": {"relaxation_and_ground_state": ["The learned potential PET-MAD, first guess at the structure, which DFT may not use (28 atoms): 13 s on 4 vCPUs (AMD EPYC).", "r²SCAN single point, 2 runs (28 atoms): 15 s (36 k-points, spin-polarised) and 15 s (100 k-points) on 16 vCPUs (AMD EPYC).", "r²SCAN relaxation (28 atoms, 36 k-points, 4 steps): 15 s on 16 vCPUs (AMD EPYC).", "r²SCAN single point with band energies (28 atoms, 36 k-points, bands at 28 k-points): 38 s on 16 vCPUs (Intel Xeon).", "r²SCAN single point with band energies (28 atoms, 36 k-points, bands at 4 k-points): 23 s on 4 vCPUs (AMD EPYC).", "Together these used 25 vCPU-minutes."]}}